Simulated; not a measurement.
{"formula": "Mg2Pd3Al", "space_group": "Cmmm", "property": "orbital make-up of the electronic states", "method": {"name": "r²SCAN, with Löwdin's projections of the states", "program": "our DFT code", "known_error": "In our tests on 61 crystals, our DFT code and VASP agreed within 0.05 eV on a centre and 1 point on a share nine times in ten, but another choice of orbitals often changes a share by 10 to 60% of itself, and typically moves a centre by 0.1 eV, or by 0.3 for an early metal's d and 0.7 for a metal's p."}, "notes": ["Our DFT code projects the states on free atoms' orbitals, made orthogonal by Löwdin's method, and our own script averages over energy, so counts and shares are approximate.", "A shell's centre is the mean energy of the middle 80% of its filled states, over all its element's atoms, and its marks are the means around their 10% and 90% points. Its count includes its share of the bonds, so a formally empty shell has one too.", "Energies are from the Fermi level, and states are counted down to −12 eV, or −17 for Al 3p. A shell may have gaps between its marks, so its centre is a mean and needn't be a level. Weight in a distant band can pull a mark far out, and the centre too.", "Densities of states are of both spins, and are converged to about 5%, except beside narrow peaks and in dips. Those at the Fermi level are averaged over about 0.1 eV, so beside a steep edge they take in its tail."], "caution": "Some of these results are doubtful; see the notes after them.", "structure": {"cell": {"a": 4.352, "b": 13.065, "c": 6.412}, "sites": [["Mg", "2a", 0, 0, 0], ["Mg", "2d", 0, 0, 0.5], ["Mg", "4i", 0, 0.3338, 0], ["Pd", "4l", 0, 0.5, 0.2605], ["Pd", "8n", 0, 0.1711, 0.2674], ["Al", "4j", 0, 0.3357, 0.5]], "relaxed_in": "r²SCAN", "starting_structure": "a calculated one from the Alexandria database"}, "values": {"filled_shells": {"Pd 4d": {"electrons_per_atom": 9.5, "centre_eV": -3.53, "lower_mark_eV": -5.0, "upper_mark_eV": -2.3}, "Al 3p": {"electrons_per_atom": 2.5, "centre_eV": -3.66, "lower_mark_eV": -6.6, "upper_mark_eV": -0.5}}, "states_at_the_fermi_level_per_eV_per_atom": 0.38, "mean_states_per_eV_per_atom_in_ranges_from_the_fermi_level": {"−1.5 to 0 eV": 0.28, "−0.3 to 0 eV": 0.41, "0 to 0.3 eV": 0.35, "0 to 1.5 eV": 0.29}, "shares_at_the_fermi_level_percent": {"Pd 4d": 31, "Al 3p": 22, "the rest": 48}, "states_at_the_fermi_level_per_eV_per_atom_of_its_element": {"Pd 4d": 0.23, "Al 3p": 0.49}}, "ground_state": {"method": "r²SCAN", "program": "our DFT code", "energy_above_hull_meV_per_atom": 0, "magnetic_order": "none"}, "notes_on_the_results": {"notes": ["Within 1.5 eV of the Fermi level the density of states, per eV and atom and averaged over about 0.1 eV, is highest (0.43) at −0.25 eV. Within 1.5 eV of the Fermi level it is lowest (0.18) at −1.10 eV.", "The rest of the states lies in shells that aren't named, such as most elements' outer s, or in no orbital, as between the atoms. At the Fermi level it is so large that the named shells are a poor description. Most metals' empty p shells aren't projected on, so their neighbours' counts and shares take in part of that weight."]}, "run_times": {"this_property": ["Our DFT code, r²SCAN single point with density of states (12 atoms, 486 k-points, 2,560-point k-mesh for the density of states): 30 s on 16 vCPUs (AMD EPYC)."]}}